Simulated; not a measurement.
{"formula": "HfNbSn", "space_group": "P4/nmm", "property": "optical response and colour of a metal", "method": {"name": "r²SCAN", "program": "dft", "known_error": "In our tests on 21 metals, its reflectance near 633 nm missed the measured one by 4 percentage points in the median, but by 19 to 28 in copper, TiN and AuAl₂, and in an earlier test by 38 in VN."}, "notes": ["The spectrum is that of independent particles, without local fields or spin–orbit coupling. The free electrons' damping isn't calculated, but taken as 0.1 eV. The transitions between bands are smeared by 0.1 eV, and their lifetimes, which would smooth peaks and dips, are left out.", "A reflectance is a flat surface's at normal incidence, and the colour is that of its mirror reflection in daylight. They and ε are means over polarisations. The film is free-standing and has that mean ε, and the sunlight is AM1.5G. The sphere is far smaller than the wavelength, and a value for a range is a mean over photon energy.", "The lowest plasmon is taken as the first energy at which ε₁ rises through zero with an ε₂ under 2, or under 5 if that zero is sharp. The strongest peak of energy loss can lie far higher. Over 8 eV ε₁ often grazes zero, so the plasmon can be many eV wide, and another zero could have counted. Its energy hasn't been tested against measurement."], "caution": "The crystal's structure or ground state is in some doubt; see the notes after the results.", "structure": {"origin_choice": 2, "cell": {"a": 3.988, "c": 7.85}, "sites": [["Hf", "2c", 0.25, 0.25, 0.3624], ["Nb", "2a", 0.75, 0.25, 0], ["Sn", "2c", 0.25, 0.25, 0.733]], "relaxed_in": "r²SCAN", "starting_structure": "a guess, made by putting other elements into a structure that a learned potential had relaxed, and scaling its cell"}, "values": {"unscreened_plasma_energy_of_free_electrons_eV": 4.04, "least_unscreened_plasma_energy_over_polarisations_eV": 2.97, "polarisation_of_plasmon_and_onset": "across c", "lowest_plasmon_eV": 17.05, "interband_onset_eV": null, "reflectance_percent": {"450 nm": 53, "550 nm": 52, "633 nm": 50, "650 nm": 51}, "permittivity_at_633_nm": {"ε1": 2.7, "ε2": 18}, "interband_ε2": {"0.5 eV": 46, "0.75 eV": 37, "1 eV": 33, "1.25 eV": 31, "1.5 eV": 24, "2 eV": 18, "3 eV": 17, "5 eV": 8.5}, "colour_CIELAB": {"L*": 77, "a*": -1, "b*": -1, "C*": 2}, "sunlight_absorbed_by_an_opaque_piece_percent": 44, "daylight_through_a_10_nm_film_percent": 23, "width_of_hyperbolic_range_eV": 0.0, "absorption_of_a_small_sphere_in_water_um2_per_um3": {"400 to 700 nm": 13, "700 to 1350 nm": 5.3}, "mean_interband_ε2_from_800_to_2500_nm": 33}, "ground_state": {"method": "r²SCAN", "program": "dft", "energy_above_hull_meV_per_atom": 14, "magnetic_order": "none"}, "notes_on_the_results": {"notes": ["The free electrons' plasma energy is 4.04 eV (4.5 across c and 3.0 along c). The plasmon is given for light polarised across c, where the crystal conducts best. That polarisation's ε₁ first rises through zero at 1.39 eV, but with an ε₂ of 21 that is too damped to count as a plasmon. The lowest zero that is sharp, or has little loss, is the plasmon at 17.05 eV.", "Up to 8 eV, the mean ε₂ of the transitions between bands has a local peak of 11 at 6.8 eV. For light polarised across c, the ε₂ of the transitions between bands is already over 1 at 0.3 eV, the lowest energy that is looked at, so no onset is given. A clear window, in which it stays under 1 just above the plasmon, is looked for only where the plasmon lies under 5 eV.", "At 633 nm, by axis, ε is 6.3 + 16i across c and −4.4 + 22i along c. Depending on the polarisation, it reflects 45% across c and 59% along c, a contrast of 14 points.", "The absorption of a small sphere of it in water has no strong, clear peak between 0.5 and 5 eV, but rises to 51 μm² per μm³ by 5 eV. The sphere's plasmon needs ε₁ near −3.5 and a small ε₂.", "From 1.40 eV to 2.62 eV, ε₁ is negative for one polarisation and positive for another, and that is the widest of several such stretches. But to count as hyperbolic it has to be larger in size than ε₂ in both, and no such range is 0.05 eV wide. Within that stretch it comes nearest at 2.16 eV, where ε is 11 + 19i across c and −4.6 + 18i along c.", "The remaining notes are on the crystal's structure and ground state.", "The crystal lies 14 meV per atom above another structure of this formula, one from Alexandria in space group I4/mmm."]}, "run_times": {"this_property": ["r²SCAN single point with independent-particle optics (6 atoms, 486 k-points, 111 bands, k·p interpolation between the k-points): 1.7 min on 4 vCPUs (Intel Xeon)."]}}